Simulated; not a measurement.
{"step": "SiH3Cl* → SiH3* + Cl*", "covered_by": "Si*, 18 in the cell, or 14.5 a nm²", "face": "tetragonal WSi₂(112)", "about": "Part of a network of reactions for the thermal atomic layer deposition of WSi2 on itself. The slab was cut from the crystal at rev-vdW-DF2's lattice (a = 3.226, c = 7.858 Å), and is 8.4 Å thick, with its lowest 57% of atoms held and Si outermost. In rev-vdW-DF2 it had the lowest surface energy of 19 endings of 9 low-index faces that aren't polar, each in its smallest cell, at chemical potentials midway between those of the film's equilibria with its two neighbouring solids. In rev-vdW-DF2's tests of this slab with Cl, CO and an adatom, a finer k-mesh than the energies' moved an energy of adsorption by up to 0.005 eV (0.3%), a wider cell (where the site was the same) by 0.04 eV (2.4%), and more held layers by 0.09 eV (5.5%), where the percentages are of those energies' mean size. Its outer atoms shift off their symmetric places, in patterns that lie within 0.02 eV a cell of one another. The film is taken to be this form of the crystal, though it may grow in another, or be amorphous.", "method": "Plane-wave PAW DFT in our DFT code. rev-vdW-DF2 made the structures and vibrations, from starts that learned potentials proposed, and r²SCAN+rVV10, optB88-vdW and RPBE are single points on those structures. optB88-vdW is close kin to rev-vdW-DF2, so their agreement shows little. RPBE has no dispersion, so it binds large fragments too weakly, to the slab and to each other. A star marks what is adsorbed. Energies are electronic, with no zero-point energy unless they say so. PET-MAD ran with D3 dispersion. The slab is W24Si60, with its lowest 48 atoms held, in a cell of 1.24 nm² by 27.5 Å, with a dipole correction. Its k-mesh is 2×2 shifted for structures and 3×3 for energies, which are extrapolated from a Gaussian smearing of 0.2 eV. Each energy had a search for lower electronic states. rev-vdW-DF2's also tested for a magnet, and the other methods have spin only where it found one. In a bond or a structure the slab's atoms are marked (s) and the layer's (l), and z is from the slab's highest atom under the layer alone. Atoms count as bonded within 1.22 times the sum of their covalent radii plus 0.1 Å, and hollows of different stacking aren't told apart. Wavenumbers are with the slab held still, so by the reduced mass the stretch of a bond to one of its atoms is too low, by up to about half where that atom is much the lighter. The layer is held still too, so the stretch of a heavy atom's bond to one of its light atoms can be several times too low. The layer serves as the surface. Its atoms stay near their places in the lowest arrangement found in which all touch the slab, and none of the slab's moves by over about 1.8 Å. Each energy is taken against that layer alone. Whatever the equation names is added to the whole layer. Whether such a layer would form, or last at a process's temperature, isn't tested here. Each reactant and product is at its lowest found, in a cell of its own with the whole layer. But SiH3Cl* was sought by landing the free molecule, so a lower form may lie behind a barrier. A path may pass through such a form, and the values still count from the given one.", "the_layer_alone_in_rev-vdW-DF2": {"copies_by_their_bonds": {"Si to 1 Si": 7, "Si to 2 Si and 1 W": 6, "Si to 2 Si": 2, "Si to 1 Si and 1 W": 1, "Si to 3 Si and 1 W": 1, "Si to 3 Si": 1}, "contacts_of_bonding_length_between_copies": {"Si–Si": 27}, "it_rebuilds_the_face": "It moves atoms of the slab by up to about 1.4 Å."}, "search": "The learned potential PET-MAD began 18 scans and 40 guesses with the bonds half made, and refined the lowest. DFT tried 2 of its lowest paths, and a lower one may exist. Moves between sites are taken to be faster than the step.", "known_errors": ["Against 15 barriers of small molecules on Ru, Rh, Ir and NiAl, derived from measurements (three are those of functionals that match molecular beams, one of them RPBE), the mean absolute error was 0.41 eV (46% of the mean size) in rev-vdW-DF2, 0.50 (55%) in r²SCAN+rVV10, 0.35 (39%) in optB88-vdW and 0.16 (18%) in RPBE. On average rev-vdW-DF2 put the 7 from the gas 0.56 eV (77%) too low, the 5 splittings on the surface 0.29 eV (31%) too low and the 3 recombinations 0.28 eV (22%) too high. In rev-vdW-DF2, 29 differences between them of over 0.2 eV (0.87 on average) were 58% off, and 86% had the right sign. So rev-vdW-DF2 missed our pass mark (0.2 eV and 25%, with differences under 50% off and 85% right in sign). RPBE met it. Trends between faces are barely tested. No measured case had a halogen, a precursor or a large ligand, or was on Mo or a silicide.", "That check is of clean faces. Among spectators only two values were checked, water's binding among O on Ru and CO's barrier to burning among O on Rh (with 0.44 of a layer, against the measured 0.5), and the mean absolute error was 0.18 eV (20% of the mean size) in rev-vdW-DF2, 0.33 (37%) in r²SCAN+rVV10, 0.18 (21%) in optB88-vdW and 0.27 (30%) in RPBE. These are too few for a pass.", "A lower arrangement may exist. A fragment that is no step's reactant has seldom had such a start.", "Of 161 random states and tops on covered faces, a search twice as long from another seed found one lower by over 0.1 eV for 29 (18%), by 1.12 eV at most, and only a higher one for 25. It found one for 1 of the 2 that had none.", "In 14 random cases with no spin in the narrower cells, VASP's r²SCAN+rVV10 gave the saddles' heights over their two ends within 0.008 eV of this program's on average (1.0% of their mean size), and 0.04 eV at worst."], "outcome": "The top is a saddle that was converged on DFT's forces, with a negative curvature along its mode. DFT relaxations from its two sides gave the structures before and after it. Those could stop at 0.05 eV/Å, so either may be a shelf and no true minimum.", "top_above_the_reactants_eV": {"clean": {"rev-vdW-DF2": 0.27, "r²SCAN+rVV10": 0.32, "optB88-vdW": 0.34, "RPBE": 0.45}}, "top_above_the_free_molecule_eV": {"covered": {"rev-vdW-DF2": -0.01, "r²SCAN+rVV10": -0.02, "optB88-vdW": -0.05, "RPBE": 0.59, "range": "0.64 eV, 382% of their mean size (0.04 eV without RPBE)", "signs": "differ, but only by RPBE's"}, "clean": {"rev-vdW-DF2": -0.07, "r²SCAN+rVV10": -0.03, "optB88-vdW": -0.06, "RPBE": 0.6}}, "top_above_the_products_eV": {"covered": {"rev-vdW-DF2": 1.85, "r²SCAN+rVV10": 1.94, "optB88-vdW": 2.28, "RPBE": 1.9, "range": "0.43 eV, 22% of their mean size (0.43 eV without RPBE)"}}, "rise_of_the_top_from_the_clean_face_eV": {"rev-vdW-DF2": 0.05, "r²SCAN+rVV10": 0.01, "optB88-vdW": 0.0, "RPBE": 0.0, "range": "0.05 eV, of values near zero (0.05 eV without RPBE)", "signs": "too near zero to tell"}, "rates": {"about": "By transition-state theory, at kT/h over the highest in free energy of the top and the two sides, with no tunnelling, diffusion or count of equivalent paths. Where two fragments meet, a constant is per site, and is to be multiplied by both coverages. The adsorbate's atoms vibrate harmonically on a rigid slab, with imaginary modes and those under 50 cm⁻¹ raised to that, which understates the entropy of what is loosely bound. They leave out the layer's own vibrations and the entropy of its arrangements.", "°C": [200, 300, 400], "backward": {"rev-vdW-DF2_zero_point_change_to_the_top_eV": 0.0, "rev-vdW-DF2_prefactor_over_the_top_at_300_°C_per_s": "1.5e+12", "log10_rate_constant_per_s": {"rev-vdW-DF2": [-7.6, -4.1, -1.7], "r²SCAN+rVV10": [-8.5, -4.9, -2.3], "optB88-vdW": [-12.1, -7.9, -4.9], "RPBE": [-8.0, -4.5, -2.0], "range": [4.5, 3.8, 3.2], "range_without_RPBE": [4.5, 3.8, 3.2]}}, "from_the_gas": {"about": "Of an ideal gas that is trapped at every collision, and then either leaves or takes this step, on 15 sites a nm².", "collisions_per_site_and_s_at_10_Pa": [9900.0, 9000.0, 8300.0], "log10_chance_per_collision": {"rev-vdW-DF2": [-3.4, -3.3, -3.1], "r²SCAN+rVV10": [-3.4, -3.2, -3.1], "optB88-vdW": [-3.0, -2.9, -2.8], "RPBE": [-9.9, -8.6, -7.7], "range": [6.9, 5.7, 4.9], "range_without_RPBE": [0.4, 0.4, 0.3]}}}, "in_rev-vdW-DF2": {"apart": {"SiH3Cl*": "no bond to the slab", "Cl*": "Cl to 1 Si", "SiH3*": "Si to 1 Si"}, "along_the_path": {"before": {"eV_against_the_top_on_the_structures_mesh": -0.37, "parting_Si1–Cl5_Å": 2.08, "bonded": "no bond to the slab"}, "top": {"eV_against_the_top_on_the_structures_mesh": 0.0, "parting_Si1–Cl5_Å": 2.29, "bonded": "Si to 1 Si; Cl to 1 Si"}, "after": {"eV_against_the_top_on_the_structures_mesh": -1.63, "parting_Si1–Cl5_Å": 3.75, "bonded": "Si to 1 Si; Cl to 1 Si"}}, "at_the_top": {"bonds_to_the_slab_Å": {"Si1–Si(l)": [2.86], "Cl5–Si(l)": [2.41]}, "own_bonds_Å": {"Si1–H2": 1.49, "Si1–H3": 1.5, "Si1–H4": 1.49, "Si1–Cl5": 2.29}, "bader_charge_e": -0.18, "bader_charges_e": {"Si1": 2.44, "H2": -0.64, "H3": -0.65, "H4": -0.63, "Cl5": -0.7}, "work_function_eV": {"the_layer_alone": 4.77, "with_it": 4.68}, "wavenumbers_cm-1": "150i 47 65 76 192 227 247 508 582 785 914 992 2095 2108 2161", "structure_Å": "Si1 0.00 0.00 4.64; H2 -0.27 1.26 3.88; H3 0.55 0.46 5.96; H4 -1.16 -0.86 5.00; Cl5 2.04 -1.01 4.36; Si(l) -0.37 -1.18 2.06; Si(l) 1.85 -2.06 2.20"}}, "notes": ["SiH3Cl* is taken as it lands from the gas, with no full bond from its Si to the slab. A form with one may be much lower, and may be the one in which it lands on another face."], "doubts": ["Some of these results are doubtful; see the notes after them."], "notes_on_the_results": {"doubts": ["SiH3Cl* moves an atom of the slab or the layer by 1.24 Å, so it doesn't simply lie on the face as that was cut.", "In rev-vdW-DF2 1 of 6 starts of SiH3Cl* didn't stay as they were. The lowest of those moved an atom of the surface by 1.7 Å, 0.39 eV above the given state.", "Cl* moves an atom of the slab or the layer by 1.48 Å, so it doesn't simply lie on the face as that was cut.", "SiH3* moves distant atoms of the slab or the layer by up to 0.58 Å, so its energy may include a change of the face itself."]}, "run_times": ["a search for a fragment's layers with the learned potential PET-MAD (113 atoms): 3,032 s on 16 vCPUs (AMD EPYC).", "anneals by molecular dynamics, and relaxations with a learned potential, and not DFT (102 atoms): 103 s on one shared H100.", "relaxations with a learned potential, and not DFT (102 atoms): 2 s on one shared H100.", "rev-vdW-DF2 relaxation of a slab in our DFT code, 5 runs (102 atoms): 54 to 136 s each on 16 vCPUs (AMD EPYC, Intel Xeon).", "rev-vdW-DF2 single point on a slab in our DFT code, with a search for lower electronic states, 4 runs (102 to 107 atoms): 28 to 386 s each on 16 vCPUs (AMD EPYC).", "a search for a fragment's poses with the learned potential PET-MAD (107 atoms): 292 s on 16 vCPUs (AMD EPYC).", "a search for a step's saddles with the learned potential PET-MAD (107 atoms): 1,607 s on 16 vCPUs (AMD EPYC).", "rev-vdW-DF2 search for a saddle and its ends in our DFT code, with the learned potential PET-MAD choosing the steps (107 atoms): 551 s on 16 vCPUs (AMD EPYC).", "r²SCAN+rVV10 single point on a slab in our DFT code, with a search for lower electronic states, 2 runs (102 to 107 atoms): 121 to 154 s each on 16 vCPUs (AMD EPYC).", "optB88-vdW single point on a slab in our DFT code, with a search for lower electronic states, 2 runs (102 to 107 atoms): 45 to 105 s each on 16 vCPUs (AMD EPYC, Intel Xeon).", "RPBE single point on a slab in our DFT code, with a search for lower electronic states, 2 runs (102 to 107 atoms): 41 to 51 s each on 16 vCPUs (AMD EPYC).", "rev-vdW-DF2 force constants of an adsorbate by finite differences in our DFT code (107 atoms): 346 s on 16 vCPUs (AMD EPYC)."]}